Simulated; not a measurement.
{"formula": "CeZrN2Te", "space_group": "P2_1/m", "property": "electric field gradients and quadrupole couplings", "method": {"name": "r²SCAN", "program": "dft", "known_error": "In our tests on 74 crystals, 83 quadrupole couplings of various elements lay typically 10% from the measured ones, and within 25% four times in five, though small ones can be far off."}, "notes": ["The gradients are for atoms at rest. Vzz is the tensor's principal value of largest size. A coupling is the size of eQVzz/h, for the isotope's tabulated quadrupole moment Q (Stone, IAEA, INDC(NDS)-0833, 2021). A site's number counts its element's sites in the structure's order.", "Spin–orbit coupling is left out, which can move the gradients at and beside Ce and Te. In our tests it moved some heavy elements' by next to nothing, and Bi's in Bi₂Se₃ by over half."], "caution": "The crystal's structure or ground state is in some doubt; see the notes after the results.", "structure": {"cell": {"a": 6.821, "b": 4.037, "c": 7.677, "beta": 108.51}, "sites": [["Ce", "2e", 0.1729, 0.25, 0.4249], ["Zr", "2e", 0.1377, 0.25, 0.9134], ["N", "2e", 0.9819, 0.25, 0.6255], ["N", "2e", 0.9894, 0.25, 0.1154], ["Te", "2e", 0.5424, 0.25, 0.2357]], "relaxed_in": "r²SCAN", "starting_structure": "a calculated one from the Alexandria database"}, "values": {"sites": {"Ce": {"Vzz_1e21_V_per_m2": null}, "Zr": {"Vzz_1e21_V_per_m2": 11.1, "asymmetry": 0.51, "isotope": "91Zr", "quadrupole_coupling_size_MHz": 47.1, "highest_NQR_line_MHz": 13.5}, "N1": {"Vzz_1e21_V_per_m2": 0.52, "asymmetry": 0.19, "Vzz_axis": "at 89° to its shortest bond (to Zr)", "isotope": "14N", "quadrupole_coupling_size_MHz": 0.256, "highest_NQR_line_MHz": 0.204}, "N2": {"Vzz_1e21_V_per_m2": -0.92, "asymmetry": 0.53, "Vzz_axis": "towards a neighbouring Zr", "isotope": "14N", "quadrupole_coupling_size_MHz": 0.457, "highest_NQR_line_MHz": 0.403}, "Te": {"Vzz_1e21_V_per_m2": -3.56, "asymmetry": 0.73}}}, "ground_state": {"method": "r²SCAN", "program": "dft", "energy_above_hull_meV_per_atom": 21, "magnetic_order": "none"}, "notes_on_the_results": {"notes": ["In 10²¹ V/m², Vzz comes out as +10.8 (asymmetry 0.22) at Ce. That isn't given as a value, since the f shell may be partly filled, and this calculation can't be relied on for which of its orbitals are filled.", "By Löwdin's projections, N1's p orbital along the axis of Vzz holds 1.35 electrons, and the two across it 1.33 each on average; N2's p orbital along the axis of Vzz holds 1.39 electrons, and the two across it 1.38 each on average. These counts move charge from anions to cations, so they compare only between sites with like neighbours, and to about 0.03 electron. In our tests an imbalance of under 0.2 electron followed the gradient poorly.", "The remaining notes are on the crystal's structure and ground state.", "In r²SCAN, a gap as narrow as this crystal's is often half the real one, or less."]}, "run_times": {"this_property": ["r²SCAN single point with electric field gradients (10 atoms, 200 k-points): 61 s on 4 vCPUs (Intel Xeon).", "r²SCAN single point (10 atoms, 200 k-points): 57 s on 4 vCPUs (Intel Xeon).", "Together these used 7.9 vCPU-minutes."]}}